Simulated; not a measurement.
{"material": "amorphous Ge₃₈S₅₃.₃Te₈.₇", "family": "chalcogenide glasses", "design": {"Ge": 38, "As": 0, "Sb": 0, "Si": 0, "Ga": 0, "chalcogens": {"S": 86, "Te": 14}}, "nominal_atomic_percent": {"Ge": 38, "S": 53.32, "Te": 8.68}, "method": "A learned potential (a NEP fitted to r²SCAN-D3) cooled 16 melts of about 400 atoms from 1400 K at 0.5 K/ps in LAMMPS. The melts were cooled under 0.1 GPa, which was then released. The densities and neighbours are the potential's, at 300 K, over the 16 that stayed amorphous. The mean coordination counts an atom's neighbours, which lie within 1.18 times the sum of the covalent radii. The neighbours are counted in the same way. The rest are means over small cells, which the potential quenched faster. r²SCAN-D3 in the DFT code relaxed the atoms without spin, in a cell whose volume the potential had set, and HSE06 was run on the result. A gap lies between a cell's highest filled and lowest empty levels at Γ. The gap without tail states leaves about four orbitals per hundred atoms out of each band. The formation energy is from the elements' crystals, with no correction. The quench is many orders of magnitude faster than any real melt's, and the glass has no hydrogen or pores, so a deposited film may be denser or lighter. This composition may crystallise or unmix when it is really melted. In tests r²SCAN-D3 lowered the potential's resting cells by 20 to 75 meV/atom, so the potential's structures are approximate.", "check_against_measurements": {"summary": "This method's density was compared with 44 bulk chalcogenide glasses. It was 5% low on average and 12% low at worst, and a change between any two was off by 4.4% (root mean square). Between like glasses of one series it did no better than keeping the volume of an atom constant. The error follows the composition, for a reason that is unchecked. Ge–As–Se glasses with at most 25% Ge and at least 60% Se were 6 to 10% too light and GeS₂ 12%, while selenides with 33 to 40% Ge were within 2%, glasses with Ga within about 3%, and tellurides 0 to 5% too light. The number density is the same quantity over the known mean mass, so it has the same errors. No deposited film was compared, and nor was any gap, formation energy or coordination number.", "properties": {"density": {"bar": "met", "least_change_taken_as_resolved": "13%"}, "number density": {"bar": "met", "least_change_taken_as_resolved": "13%"}}}, "density_g_per_cm3": {"mean": 3.312, "standard_error": 0.011}, "atoms_per_nm3": {"mean": 35.763, "standard_error": 0.121}, "mean_coordination": {"mean": 2.743, "standard_error": 0.004}, "formation_energy_ev_per_atom": {"mean": -0.216, "standard_error": 0.002}, "r2scan_gap_ev": {"mean": 1.043, "standard_error": 0.094}, "r2scan_gap_without_tail_states_ev": {"mean": 1.762, "standard_error": 0.028}, "hse06_gap_ev": {"mean": 1.477, "standard_error": 0.108}, "hse06_gap_without_tail_states_ev": {"mean": 2.274, "standard_error": 0.03}, "each_glass_density_g_per_cm3": [3.288, 3.35, 3.322, 3.288, 3.359, 3.227, 3.418, 3.291, 3.311, 3.302, 3.327, 3.321, 3.289, 3.326, 3.323, 3.251], "neighbours": {"Ge": {"Ge": {"number": 0.343, "distance_angstrom": 2.564}, "S": {"number": 2.908, "distance_angstrom": 2.273}, "Te": {"number": 0.505, "distance_angstrom": 2.695}}, "S": {"Ge": {"number": 2.072, "distance_angstrom": 2.273}, "Te": {"number": 0.003, "distance_angstrom": 2.388}}, "Te": {"Ge": {"number": 2.21, "distance_angstrom": 2.695}, "S": {"number": 0.016, "distance_angstrom": 2.388}, "Te": {"number": 0.187, "distance_angstrom": 2.847}}}, "small_cells": {"asked": 6, "relaxed": 6, "with_hse06": 6, "whose_relaxation_ended_early": 0, "with_crystalline_order": 0}, "run_times": ["a learned potential's quench at 0.5 K/ps in LAMMPS, 4 melts to a run, 4 runs (399 to 401 atoms): 5,329 to 8,900 s each on 4 vCPUs (AMD EPYC, Intel Xeon).", "a learned potential's quench of 6 small cells in LAMMPS (79 atoms): 324 s on 4 vCPUs (AMD EPYC).", "r²SCAN-D3 relaxation, 6 runs (79 to 82 atoms): 96 to 265 s each on 16 vCPUs (AMD EPYC, Intel Xeon).", "r²SCAN-D3 single point, 6 runs (79 to 82 atoms): 7 to 12 s each on 16 vCPUs (AMD EPYC).", "HSE06 single point, 6 runs (79 to 82 atoms): 16 to 31 s each on 16 vCPUs (AMD EPYC)."]}